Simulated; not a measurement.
{"material": "CoSi₂ on InAs(110)", "family": "semiconductors under one contact", "design": {"semiconductor": "InAs", "face": "(110)", "contact": "CoSi2"}, "name": "CoSi₂ on InAs(110)", "semiconductor": "InAs", "semiconductor_face": "(110)", "contact": "CoSi2", "contact_structure": "fluorite type", "contact_space_group": "Fm-3m", "spin": "none, so any magnetic order is left out", "terminating_element": null, "segregated_element": null, "method": "Periodic cells of alternating semiconductor and contact, each with two interfaces and its own orientation of the contact, which takes the strain. The learned potential PET-MAD chose each cell's endings and arrangement. Our DFT code then relaxed all but the semiconductor's middle in r²SCAN (PAW, 480 eV). A barrier joins r²SCAN's Fermi level to the bulk's HSE06 band edges through the electrostatic potential in that middle, with spin–orbit coupling in the valence edge. It and the interface energy are means of the cell's two interfaces. The interface energy is against the bulk semiconductor and the strained contact, whose strain energy is the learned potential's, at the chemical potentials given, which are in the middle of any range that is left free, and against the pure element for any added atoms. That with no reservoir has each cell at the potentials that favour it least, of those that the two crystals allow. A relaxation has settled once its forces are under 0.12 eV/Å and the next step promises under 0.03 eV, or once they are under 0.35 eV/Å and two steps have gained under 0.03 eV.", "check_against_measurements": {"summary": "The calculated electron barriers were compared with 84 published values, for cleanly laid metals and a few silicides on 16 semiconductors, and their difference between two semiconductors under one contact was 0.42 eV off (root mean square), or 0.38 eV without two partly finished cases. Diamond, SiC, GaN and ZnO were then set aside, as their barriers had been 0.6 to 1.2 eV off in separate checks of changing the contact, and on the other eleven it was 0.30 eV off, against 0.58 eV for predicting none, with barriers that were 0.16 eV too low on average, and nearly 0.4 eV on ZnS, ZnTe and CdTe. The difference between two contacts on one III–V crystal was worse than predicting none, and so was that between two nitrides or other such compounds on Si or Ge. On Ge, counting a later comparison, six of the seven contacts that were calculated under 0.35 eV measure 0.49 to 0.60. The ordered alloys, InAs, GaSb, AlSb, AlP, BP, BAs, BeTe, CdSe, the polar faces of CdS, compound contacts on any of these but Si and Ge, hole barriers, interface energies and the effect of changing the face are unchecked.", "properties": {"electron barrier": {"bar": "missed, with an error in a change of 0.42 eV, against a bar of 0.40 and 1.50 for predicting no change, once two partly finished cases are counted", "least_change_taken_as_resolved": "0.45 eV"}}, "failed": {"a barrier's change between two contacts on one III–V crystal": "an error in a change of 0.22 eV, against a bar of 0.40 and 0.17 for predicting no change", "a barrier's change between two nitrides or other such compounds on Si or Ge": "an error in a change of 0.36 eV, against a bar of 0.40 and 0.26 for predicting no change"}}, "notes": ["arsenic's chemical potential is against its layers as r²SCAN relaxed them, which lie much further apart than in grey arsenic", "every interface is clean and at 0 K; the search lets the outer 3 to 4 Å of each crystal mix, which for a reactive metal can take up most or all of the contact, as that may be only 11 Å thick", "the search is short and can miss the lowest arrangement, and the barriers have no image lowering or band bending", "the k-mesh is shifted to leave out the zone's centre, so states at a band's very edge aren't sampled; a negative barrier means that the Fermi level lies in the band, and its size is rough", "VASP supplied the band edges' small steps from the k-mesh to the true extrema, and the spin–orbit shift"], "caution": "Some of these results are doubtful; see the notes after them.", "electron_barrier_eV": -0.41, "hole_barrier_eV": 0.66, "hse06_band_gap_eV": 0.25, "interface_energy_J_per_m2": 1.41, "interface_energy_with_no_reservoir_J_per_m2": 1.73, "values_are": "means over the cells", "cells_without_a_result": 0, "barrier_standard_error_eV": 0.1, "barrier_standard_error_is": "from the 0.14 eV by which such a contact's cells usually scatter", "chemical_potentials_against_the_elements_eV": {"In": -0.39, "As": -0.39, "Co": -0.62, "Si": -0.31}, "cells": [{"contact_face": "(110)", "contact_strains_percent": [-0.5, -0.5], "area_angstrom2": 79.1, "formula": "As38Co28In41Si56", "electron_barrier_eV": -0.49, "hole_barrier_eV": 0.74, "interface_energy_J_per_m2": 1.39, "rough_electron_barriers_at_the_semiconductors_upper_and_lower_faces_from_the_field_in_its_middle_eV": [-0.55, -0.44], "k_mesh": [4, 4, 1], "largest_force_eV_per_angstrom": 0.106, "relaxation_settled": true, "thickest_mixed_layer_angstrom": 0.0, "contact_atoms": 84, "contact_atoms_over_3.6_angstrom_from_the_semiconductors": 60, "structure_from_the_learned_potential": {"lattice_angstrom": [[4.319, 6.108, 0.0], [-8.638, 6.108, 0.0], [-1.093, -1.966, 41.734]], "species": ["Co", "Co", "Si", "Si", "Si", "Si", "Si", "Si", "Co", "Si", "Si", "Co", "Si", "Si", "Si", "Si", "Si", "Si", "Si", "Co", "Si", "Co", "Co", "Co", "In", "In", "In", "As", "As", "In", "As", "In", "In", "As", "As", "In", "As", "As", "In", "In", "In", "As", "As", "In", "As", "In", "In", "As", "In", "As", "In", "As", "In", "As", "In", "As", "In", "As", "In", "As", "In", "As", "In", "As", "In", "As", "In", "As", "In", "As", "In", "As", "In", "As", "In", "As", "In", "As", "In", "As", "In", "As", "In", "As", "In", "In", "As", "As", "As", "In", "In", "As", "In", "As", "In", "As", "In", "In", "In", "As", "As", "As", "In", "Co", "Co", "Co", "Si", "Si", "Si", "Co", "Si", "Si", "Si", "Si", "Si", "Co", "Si", "Si", "Co", "Si", "Si", "Si", "Si", "Co", "Co", "Si", "Si", "Co", "Co", "Co", "Co", "Si", "Si", "Si", "Si", "Si", "Si", "Si", "Si", "Co", "Co", "Co", "Co", "Si", "Si", "Si", "Si", "Si", "Si", "Si", "Si", "Co", "Co", "Co", "Co", "Si", "Si", "Si", "Si", "Si", "Si", "Si", "Si"], "cartesian_positions_angstrom": [[-4.864, 4.547, -18.221], [-2.709, 7.568, -18.212], [-0.551, 8.357, -18.169], [-4.878, 6.838, -18.153], [-2.692, 5.282, -18.137], [-2.687, 9.86, -18.152], [1.605, 6.867, -18.046], [-6.979, 8.352, -18.039], [-0.512, 1.475, -17.938], [-4.795, 11.389, -18.028], [-0.522, 3.818, -18.008], [1.646, 4.568, -17.873], [-1.661, 6.836, -16.364], [-1.751, 2.386, -16.341], [-3.832, 3.814, -16.365], [-5.893, 5.297, -16.359], [-5.765, 9.829, -16.188], [-3.756, 8.282, -16.343], [-8.019, 6.722, -16.136], [0.419, 7.691, -16.177], [0.436, 5.399, -16.138], [-5.876, 7.545, -16.133], [-3.589, 10.51, -16.132], [-1.744, 4.607, -16.087], [-3.815, 5.932, -14.598], [-1.66, 8.993, -14.577], [1.811, 7.138, -14.159], [-0.344, 4.302, -14.123], [-4.827, 11.426, -14.35], [1.535, 2.426, -14.079], [-2.023, 7.909, -12.069], [-0.198, 5.975, -11.89], [-4.197, 6.287, -11.898], [-6.52, 7.562, -11.738], [2.097, 7.353, -11.611], [-4.3, 12.053, -11.724], [-4.255, 4.719, -9.773], [-0.079, 4.529, -9.705], [-2.024, 9.213, -9.76], [-2.232, 3.061, -9.654], [2.094, 3.043, -9.64], [-4.297, 10.532, -9.634], [-2.116, 7.673, -7.605], [-0.019, 6.093, -7.545], [2.144, 7.599, -7.552], [4.312, 6.086, -7.548], [-4.282, 6.155, -7.528], [-6.49, 7.604, -7.531], [-2.16, 9.162, -5.399], [-4.319, 4.581, -5.399], [-6.478, 9.162, -5.399], [-4.319, 10.689, -5.399], [-2.16, 3.054, -5.399], [0.0, 4.581, -5.399], [-4.319, 6.108, -3.239], [-2.16, 7.635, -3.239], [-8.638, 6.108, -3.239], [-6.478, 7.635, -3.239], [0.0, 6.108, -3.239], [-2.16, 1.527, -3.239], [-2.16, 9.162, -1.08], [-4.319, 4.581, -1.08], [-6.478, 9.162, -1.08], [-4.319, 10.689, -1.08], [-2.16, 3.054, -1.08], [0.0, 4.581, -1.08], [-4.319, 6.108, 1.08], [-2.16, 7.635, 1.08], [-8.638, 6.108, 1.08], [-6.478, 7.635, 1.08], [0.0, 6.108, 1.08], [-2.16, 1.527, 1.08], [-2.16, 9.162, 3.239], [-4.319, 4.581, 3.239], [-6.478, 9.162, 3.239], [-4.319, 10.689, 3.239], [-2.16, 3.054, 3.239], [0.0, 4.581, 3.239], [-4.319, 6.108, 5.399], [-2.16, 7.635, 5.399], [-8.638, 6.108, 5.399], [-6.478, 7.635, 5.399], [0.0, 6.108, 5.399], [-2.16, 1.527, 5.399], [2.134, 3.156, 7.468], [-2.16, 3.073, 7.522], [-4.245, 10.634, 7.539], [-4.356, 4.531, 7.556], [-0.037, 4.616, 7.569], [-2.148, 9.063, 7.626], [-8.498, 6.197, 9.53], [2.176, 7.506, 9.561], [-4.473, 6.132, 9.614], [-6.439, 7.913, 9.695], [-0.045, 6.051, 9.781], [-2.237, 7.522, 9.921], [-1.379, 2.363, 11.876], [-5.772, 5.16, 11.94], [-6.192, 9.354, 12.003], [0.164, 4.625, 12.039], [-8.571, 6.134, 12.305], [-3.879, 3.332, 12.479], [-2.756, 7.334, 12.553], [-0.617, 5.667, 14.071], [-4.818, 8.661, 14.094], [-7.036, 5.661, 14.107], [-2.788, 4.852, 14.185], [-4.868, 10.921, 14.215], [-0.533, 7.966, 14.236], [-2.635, 2.52, 14.274], [-2.717, 9.512, 14.298], [-6.985, 7.919, 14.318], [-4.909, 6.419, 14.32], [1.512, 6.425, 14.344], [-0.597, 3.402, 14.391], [2.682, 5.575, 16.038], [-8.109, 6.378, 16.081], [-5.901, 9.397, 16.095], [-3.793, 5.611, 16.071], [0.492, 4.898, 16.097], [-3.776, 7.932, 16.09], [-1.616, 6.394, 16.094], [-5.973, 4.898, 16.093], [-1.609, 8.715, 16.084], [0.558, 2.59, 16.115], [-3.744, 3.317, 16.149], [-1.616, 1.79, 16.157], [-7.046, 5.643, 17.957], [-2.684, 2.553, 18.02], [-4.848, 8.67, 17.969], [-0.542, 5.629, 17.968], [-4.875, 10.967, 17.994], [-0.54, 7.926, 17.985], [-7.021, 7.934, 18.029], [-2.702, 4.86, 17.981], [-0.526, 3.33, 18.033], [-4.858, 6.379, 17.98], [1.636, 6.367, 17.998], [-2.688, 9.449, 17.988], [-1.618, 8.689, 19.857], [2.699, 5.618, 19.884], [-3.783, 5.623, 19.848], [0.547, 2.578, 19.925], [-3.79, 7.926, 19.875], [0.541, 4.867, 19.866], [-5.961, 4.884, 19.859], [-1.606, 1.801, 19.898], [-8.105, 6.397, 19.861], [-3.756, 3.321, 19.894], [-5.93, 9.44, 19.866], [-1.608, 6.385, 19.867], [-0.504, 5.604, 21.76], [-4.9, 8.707, 21.775], [-2.645, 2.539, 21.803], [-7.063, 5.67, 21.754], [-2.674, 4.842, 21.696], [-7.05, 7.949, 21.836], [-0.506, 7.901, 21.699], [-4.884, 10.995, 21.799], [-2.734, 9.475, 21.69], [1.657, 6.363, 21.8], [-4.888, 6.407, 21.694], [-0.5, 3.323, 21.826]]}, "structure_relaxed_in_r2scan": {"lattice_angstrom": [[4.319, 6.108, 0.0], [-8.638, 6.108, 0.0], [-1.091, -1.982, 41.716]], "species": ["Co", "Co", "Si", "Si", "Si", "Si", "Si", "Si", "Co", "Si", "Si", "Co", "Si", "Si", "Si", "Si", "Si", "Si", "Si", "Co", "Si", "Co", "Co", "Co", "In", "In", "In", "As", "As", "In", "As", "In", "In", "As", "As", "In", "As", "As", "In", "In", "In", "As", "As", "In", "As", "In", "In", "As", "In", "As", "In", "As", "In", "As", "In", "As", "In", "As", "In", "As", "In", "As", "In", "As", "In", "As", "In", "As", "In", "As", "In", "As", "In", "As", "In", "As", "In", "As", "In", "As", "In", "As", "In", "As", "In", "In", "As", "As", "As", "In", "In", "As", "In", "As", "In", "As", "In", "In", "In", "As", "As", "As", "In", "Co", "Co", "Co", "Si", "Si", "Si", "Co", "Si", "Si", "Si", "Si", "Si", "Co", "Si", "Si", "Co", "Si", "Si", "Si", "Si", "Co", "Co", "Si", "Si", "Co", "Co", "Co", "Co", "Si", "Si", "Si", "Si", "Si", "Si", "Si", "Si", "Co", "Co", "Co", "Co", "Si", "Si", "Si", "Si", "Si", "Si", "Si", "Si", "Co", "Co", "Co", "Co", "Si", "Si", "Si", "Si", "Si", "Si", "Si", "Si"], "cartesian_positions_angstrom": [[-4.858, 4.55, -18.215], [-2.701, 7.583, -18.205], [-0.547, 8.367, -18.188], [-4.871, 6.845, -18.167], [-2.69, 5.298, -18.164], [-2.686, 9.871, -18.171], [1.595, 6.865, -18.045], [-6.984, 8.352, -18.036], [-0.524, 1.484, -17.903], [-4.782, 11.392, -18.018], [-0.53, 3.826, -18.011], [1.655, 4.567, -17.872], [-1.647, 6.839, -16.383], [-1.784, 2.404, -16.352], [-3.834, 3.826, -16.369], [-5.897, 5.316, -16.38], [-5.745, 9.812, -16.223], [-3.752, 8.288, -16.349], [-7.999, 6.712, -16.143], [0.404, 7.716, -16.179], [0.423, 5.41, -16.168], [-5.853, 7.538, -16.14], [-3.571, 10.494, -16.146], [-1.766, 4.631, -16.104], [-3.81, 5.912, -14.629], [-1.646, 9.018, -14.584], [1.793, 7.091, -14.179], [-0.331, 4.327, -14.133], [-4.792, 11.438, -14.339], [1.576, 2.448, -14.101], [-2.055, 7.908, -12.05], [-0.222, 5.981, -11.881], [-4.204, 6.248, -11.943], [-6.506, 7.573, -11.743], [2.084, 7.35, -11.623], [-4.292, 12.08, -11.728], [-4.268, 4.726, -9.752], [-0.083, 4.52, -9.693], [-2.025, 9.205, -9.763], [-2.251, 3.05, -9.682], [2.102, 3.046, -9.667], [-4.293, 10.545, -9.624], [-2.12, 7.677, -7.584], [-0.024, 6.088, -7.56], [2.138, 7.608, -7.546], [4.311, 6.092, -7.564], [-4.285, 6.153, -7.542], [-6.49, 7.618, -7.528], [-2.16, 9.162, -5.399], [-4.319, 4.581, -5.399], [-6.478, 9.162, -5.399], [-4.319, 10.689, -5.399], [-2.16, 3.054, -5.399], [0.0, 4.581, -5.399], [-4.319, 6.108, -3.239], [-2.16, 7.635, -3.239], [-8.638, 6.108, -3.239], [-6.478, 7.635, -3.239], [0.0, 6.108, -3.239], [-2.16, 1.527, -3.239], [-2.16, 9.162, -1.08], [-4.319, 4.581, -1.08], [-6.478, 9.162, -1.08], [-4.319, 10.689, -1.08], [-2.16, 3.054, -1.08], [0.0, 4.581, -1.08], [-4.319, 6.108, 1.08], [-2.16, 7.635, 1.08], [-8.638, 6.108, 1.08], [-6.478, 7.635, 1.08], [0.0, 6.108, 1.08], [-2.16, 1.527, 1.08], [-2.16, 9.162, 3.239], [-4.319, 4.581, 3.239], [-6.478, 9.162, 3.239], [-4.319, 10.689, 3.239], [-2.16, 3.054, 3.239], [0.0, 4.581, 3.239], [-4.319, 6.108, 5.399], [-2.16, 7.635, 5.399], [-8.638, 6.108, 5.399], [-6.478, 7.635, 5.399], [0.0, 6.108, 5.399], [-2.16, 1.527, 5.399], [2.141, 3.163, 7.481], [-2.154, 3.075, 7.548], [-4.237, 10.646, 7.516], [-4.35, 4.541, 7.539], [-0.031, 4.631, 7.556], [-2.135, 9.058, 7.645], [-8.482, 6.226, 9.517], [2.182, 7.52, 9.582], [-4.473, 6.13, 9.633], [-6.43, 7.938, 9.696], [-0.051, 6.066, 9.785], [-2.241, 7.54, 9.926], [-1.369, 2.304, 11.94], [-5.794, 5.169, 11.933], [-6.118, 9.426, 12.003], [0.162, 4.605, 12.03], [-8.624, 6.016, 12.275], [-3.9, 3.328, 12.451], [-2.709, 7.299, 12.599], [-0.662, 5.709, 14.043], [-4.783, 8.615, 14.096], [-7.052, 5.658, 14.111], [-2.81, 4.852, 14.2], [-4.859, 10.89, 14.264], [-0.544, 7.984, 14.247], [-2.656, 2.536, 14.274], [-2.717, 9.515, 14.354], [-6.923, 7.89, 14.329], [-4.907, 6.37, 14.334], [1.505, 6.436, 14.353], [-0.651, 3.451, 14.405], [2.668, 5.579, 16.03], [-8.116, 6.378, 16.088], [-5.894, 9.395, 16.11], [-3.803, 5.596, 16.097], [0.477, 4.912, 16.09], [-3.777, 7.914, 16.119], [-1.63, 6.391, 16.11], [-5.983, 4.895, 16.12], [-1.607, 8.714, 16.106], [0.563, 2.604, 16.029], [-3.746, 3.308, 16.167], [-1.617, 1.788, 16.155], [-7.05, 5.647, 17.965], [-2.675, 2.542, 18.017], [-4.856, 8.668, 17.977], [-0.546, 5.625, 17.967], [-4.877, 10.964, 17.983], [-0.533, 7.913, 17.99], [-7.026, 7.929, 17.994], [-2.701, 4.846, 17.989], [-0.529, 3.333, 18.003], [-4.865, 6.383, 18.006], [1.623, 6.365, 18.001], [-2.71, 9.449, 18.004], [-1.617, 8.679, 19.856], [2.7, 5.609, 19.883], [-3.78, 5.612, 19.861], [0.54, 2.573, 19.89], [-3.783, 7.911, 19.872], [0.545, 4.855, 19.846], [-5.955, 4.87, 19.864], [-1.598, 1.783, 19.884], [-8.121, 6.396, 19.864], [-3.764, 3.318, 19.893], [-5.942, 9.437, 19.859], [-1.617, 6.379, 19.869], [-0.498, 5.591, 21.744], [-4.898, 8.702, 21.754], [-2.638, 2.522, 21.776], [-7.066, 5.662, 21.745], [-2.654, 4.814, 21.694], [-7.051, 7.944, 21.815], [-0.491, 7.884, 21.689], [-4.889, 10.987, 21.806], [-2.743, 9.477, 21.687], [1.656, 6.352, 21.803], [-4.909, 6.409, 21.689], [-0.498, 3.308, 21.816]]}}, {"contact_face": "(100)", "contact_strains_percent": [-0.5, -6.2], "area_angstrom2": 79.1, "formula": "As44Co31In42Si48", "electron_barrier_eV": -0.33, "hole_barrier_eV": 0.58, "interface_energy_J_per_m2": 1.44, "k_mesh": [4, 4, 1], "largest_force_eV_per_angstrom": 0.101, "relaxation_settled": true, "thickest_mixed_layer_angstrom": 0.0, "contact_atoms": 79, "contact_atoms_over_3.6_angstrom_from_the_semiconductors": 43, "structure_from_the_learned_potential": {"lattice_angstrom": [[4.319, 6.108, 0.0], [-8.638, 6.108, 0.0], [1.039, -4.39, 42.623]], "species": ["Co", "Co", "Co", "Co", "Co", "Co", "Si", "Si", "Si", "Si", "Si", "Si", "Si", "Si", "Si", "Si", "Si", "Si", "Co", "Co", "Co", "Co", "Co", "Co", "Co", "As", "In", "As", "As", "As", "In", "In", "In", "As", "In", "As", "In", "As", "In", "As", "As", "As", "In", "In", "As", "In", "In", "In", "As", "As", "In", "As", "In", "As", "In", "As", "In", "As", "In", "As", "In", "As", "In", "As", "In", "As", "In", "As", "In", "As", "In", "As", "In", "As", "In", "As", "In", "As", "In", "As", "In", "As", "In", "As", "In", "As", "As", "In", "In", "As", "As", "In", "In", "As", "In", "As", "In", "As", "As", "In", "As", "In", "As", "In", "In", "In", "As", "As", "In", "As", "As", "Co", "Co", "Co", "Co", "Co", "Co", "Si", "Si", "Si", "Si", "Si", "Si", "Si", "Si", "Si", "Si", "Si", "Si", "Co", "Co", "Co", "Co", "Co", "Co", "Si", "Si", "Si", "Si", "Si", "Si", "Si", "Si", "Si", "Si", "Si", "Si", "Co", "Co", "Co", "Co", "Co", "Co", "Si", "Si", "Si", "Si", "Si", "Si", "Si", "Si", "Si", "Si", "Si", "Si"], "cartesian_positions_angstrom": [[-4.217, 11.094, -18.772], [-6.383, 8.064, -18.692], [-1.85, 9.416, -18.412], [1.304, 7.192, -18.591], [-0.859, 4.132, -18.531], [-4.008, 6.371, -18.333], [-7.627, 6.651, -17.502], [-5.498, 9.718, -17.479], [2.882, 6.09, -17.408], [0.264, 5.57, -17.272], [-3.144, 10.349, -16.876], [-1.856, 2.626, -17.182], [-5.001, 4.78, -16.974], [-0.268, 8.29, -17.156], [-2.814, 7.821, -16.908], [-2.369, 5.189, -17.074], [0.666, 3.048, -17.178], [-5.276, 7.32, -16.712], [1.339, 7.129, -16.016], [-0.326, 1.299, -15.918], [-3.454, 3.648, -15.815], [-6.654, 5.894, -15.623], [-1.169, 6.644, -15.828], [-4.45, 9.133, -15.607], [1.945, 4.621, -15.86], [-4.513, 11.368, -14.576], [-6.957, 8.459, -14.463], [-2.286, 5.151, -14.384], [-5.117, 4.646, -14.317], [0.464, 5.706, -14.382], [-2.424, 8.548, -14.088], [-1.757, 2.414, -14.098], [-4.357, 6.002, -11.992], [-6.5, 7.599, -11.975], [-4.298, 12.104, -11.891], [-2.198, 7.542, -11.694], [0.087, 6.247, -11.736], [-2.03, 1.555, -11.661], [-6.48, 9.082, -9.771], [-4.343, 4.575, -9.749], [-4.332, 10.617, -9.727], [0.067, 4.586, -9.71], [-2.161, 9.158, -9.624], [-2.132, 3.164, -9.609], [-6.487, 7.62, -7.573], [-4.321, 12.196, -7.573], [-4.332, 6.1, -7.564], [0.034, 6.118, -7.538], [2.182, 7.644, -7.544], [-2.152, 7.596, -7.522], [-2.16, 9.162, -5.399], [-4.319, 4.581, -5.399], [-6.478, 9.162, -5.399], [-4.319, 10.689, -5.399], [-2.16, 3.054, -5.399], [0.0, 4.581, -5.399], [-4.319, 6.108, -3.239], [-2.16, 7.635, -3.239], [-8.638, 6.108, -3.239], [-6.478, 7.635, -3.239], [0.0, 6.108, -3.239], [-2.16, 1.527, -3.239], [-2.16, 9.162, -1.08], [-4.319, 4.581, -1.08], [-6.478, 9.162, -1.08], [-4.319, 10.689, -1.08], [-2.16, 3.054, -1.08], [0.0, 4.581, -1.08], [-4.319, 6.108, 1.08], [-2.16, 7.635, 1.08], [-8.638, 6.108, 1.08], [-6.478, 7.635, 1.08], [0.0, 6.108, 1.08], [-2.16, 1.527, 1.08], [-2.16, 9.162, 3.239], [-4.319, 4.581, 3.239], [-6.478, 9.162, 3.239], [-4.319, 10.689, 3.239], [-2.16, 3.054, 3.239], [0.0, 4.581, 3.239], [-4.319, 6.108, 5.399], [-2.16, 7.635, 5.399], [-8.638, 6.108, 5.399], [-6.478, 7.635, 5.399], [0.0, 6.108, 5.399], [-2.16, 1.527, 5.399], [-4.32, 4.58, 7.54], [-2.15, 9.161, 7.551], [-6.467, 9.198, 7.541], [-0.032, 4.535, 7.55], [-4.296, 10.709, 7.568], [-2.195, 3.016, 7.57], [-4.343, 6.191, 9.614], [-2.125, 7.601, 9.704], [-8.579, 6.19, 9.684], [2.091, 7.508, 9.697], [-0.061, 5.979, 9.746], [-6.454, 7.741, 9.759], [-4.353, 4.676, 11.732], [-2.124, 9.157, 11.819], [-4.197, 10.772, 11.803], [-2.36, 2.96, 11.786], [-0.078, 4.356, 11.886], [-6.352, 9.245, 11.955], [-4.199, 5.936, 14.058], [-7.686, 5.359, 14.239], [-2.553, 8.127, 14.295], [-3.438, 2.413, 14.4], [-0.529, 4.936, 14.424], [2.889, 7.019, 14.308], [-6.087, 8.696, 14.629], [-0.792, 7.308, 15.679], [-3.974, 9.353, 15.809], [-6.025, 6.535, 15.846], [-2.88, 4.257, 15.765], [2.346, 4.992, 15.535], [0.313, 2.051, 15.549], [-2.698, 10.922, 17.1], [0.331, 8.811, 17.021], [-1.849, 5.792, 17.104], [-4.425, 5.334, 17.061], [3.246, 6.737, 16.733], [-2.298, 8.349, 17.065], [0.762, 6.197, 16.9], [-1.344, 3.163, 16.924], [-4.87, 7.881, 17.312], [1.096, 3.694, 16.833], [-5.184, 10.395, 17.361], [-7.345, 7.371, 17.403], [-1.172, 9.864, 18.426], [1.964, 7.658, 18.302], [-3.33, 6.832, 18.537], [-4.293, 12.061, 18.601], [-0.199, 4.617, 18.386], [-6.449, 9.024, 18.697], [-2.231, 8.357, 19.832], [0.709, 6.275, 19.571], [-5.26, 10.484, 20.036], [-4.412, 5.272, 19.814], [-1.463, 3.195, 19.567], [-7.436, 7.41, 20.028], [-4.821, 7.876, 19.932], [-1.788, 5.73, 19.733], [0.881, 3.843, 20.244], [-2.659, 10.92, 19.86], [0.362, 8.786, 19.691], [3.05, 6.884, 20.189], [-2.795, 4.122, 21.107], [-0.377, 2.415, 21.458], [-5.91, 6.324, 21.264], [-0.612, 7.211, 21.116], [1.801, 5.503, 21.464], [-3.724, 9.412, 21.274], [-1.867, 5.778, 22.317], [0.796, 3.899, 22.833], [-4.809, 7.863, 22.603], [0.282, 8.848, 22.378], [2.956, 6.951, 22.862], [-2.641, 10.911, 22.661], [-4.37, 5.249, 22.496], [-1.702, 3.354, 23.006], [-7.384, 7.385, 22.7], [-2.193, 8.322, 22.504], [0.471, 6.437, 23.005], [-5.221, 10.446, 22.712]]}, "structure_relaxed_in_r2scan": {"lattice_angstrom": [[4.319, 6.108, 0.0], [-8.638, 6.108, 0.0], [1.055, -4.424, 42.625]], "species": ["Co", "Co", "Co", "Co", "Co", "Co", "Si", "Si", "Si", "Si", "Si", "Si", "Si", "Si", "Si", "Si", "Si", "Si", "Co", "Co", "Co", "Co", "Co", "Co", "Co", "As", "In", "As", "As", "As", "In", "In", "In", "As", "In", "As", "In", "As", "In", "As", "As", "As", "In", "In", "As", "In", "In", "In", "As", "As", "In", "As", "In", "As", "In", "As", "In", "As", "In", "As", "In", "As", "In", "As", "In", "As", "In", "As", "In", "As", "In", "As", "In", "As", "In", "As", "In", "As", "In", "As", "In", "As", "In", "As", "In", "As", "As", "In", "In", "As", "As", "In", "In", "As", "In", "As", "In", "As", "As", "In", "As", "In", "As", "In", "In", "In", "As", "As", "In", "As", "As", "Co", "Co", "Co", "Co", "Co", "Co", "Si", "Si", "Si", "Si", "Si", "Si", "Si", "Si", "Si", "Si", "Si", "Si", "Co", "Co", "Co", "Co", "Co", "Co", "Si", "Si", "Si", "Si", "Si", "Si", "Si", "Si", "Si", "Si", "Si", "Si", "Co", "Co", "Co", "Co", "Co", "Co", "Si", "Si", "Si", "Si", "Si", "Si", "Si", "Si", "Si", "Si", "Si", "Si"], "cartesian_positions_angstrom": [[-4.209, 11.104, -18.782], [-6.401, 8.093, -18.695], [-1.841, 9.422, -18.417], [1.306, 7.206, -18.581], [-0.858, 4.144, -18.536], [-3.983, 6.363, -18.333], [-7.628, 6.665, -17.518], [-5.494, 9.733, -17.489], [2.883, 6.093, -17.425], [0.286, 5.58, -17.288], [-3.133, 10.356, -16.89], [-1.858, 2.631, -17.196], [-4.998, 4.781, -16.983], [-0.275, 8.292, -17.164], [-2.801, 7.822, -16.916], [-2.375, 5.189, -17.101], [0.665, 3.059, -17.2], [-5.276, 7.322, -16.746], [1.335, 7.161, -16.017], [-0.337, 1.29, -15.93], [-3.443, 3.671, -15.788], [-6.649, 5.902, -15.653], [-1.156, 6.617, -15.824], [-4.412, 9.09, -15.637], [1.953, 4.649, -15.895], [-4.43, 11.328, -14.591], [-6.917, 8.464, -14.504], [-2.29, 5.159, -14.394], [-5.127, 4.658, -14.307], [0.49, 5.693, -14.391], [-2.401, 8.571, -14.063], [-1.744, 2.396, -14.097], [-4.398, 6.008, -11.994], [-6.515, 7.635, -11.968], [-4.29, 12.108, -11.929], [-2.216, 7.504, -11.672], [0.069, 6.211, -11.769], [-2.05, 1.53, -11.656], [-6.484, 9.088, -9.763], [-4.359, 4.574, -9.744], [-4.335, 10.633, -9.734], [0.053, 4.58, -9.702], [-2.174, 9.146, -9.637], [-2.147, 3.154, -9.62], [-6.487, 7.624, -7.564], [-4.324, 12.194, -7.585], [-4.333, 6.095, -7.573], [0.026, 6.116, -7.549], [2.176, 7.646, -7.54], [-2.159, 7.602, -7.516], [-2.16, 9.162, -5.399], [-4.319, 4.581, -5.399], [-6.478, 9.162, -5.399], [-4.319, 10.689, -5.399], [-2.16, 3.054, -5.399], [0.0, 4.581, -5.399], [-4.319, 6.108, -3.239], [-2.16, 7.635, -3.239], [-8.638, 6.108, -3.239], [-6.478, 7.635, -3.239], [0.0, 6.108, -3.239], [-2.16, 1.527, -3.239], [-2.16, 9.162, -1.08], [-4.319, 4.581, -1.08], [-6.478, 9.162, -1.08], [-4.319, 10.689, -1.08], [-2.16, 3.054, -1.08], [0.0, 4.581, -1.08], [-4.319, 6.108, 1.08], [-2.16, 7.635, 1.08], [-8.638, 6.108, 1.08], [-6.478, 7.635, 1.08], [0.0, 6.108, 1.08], [-2.16, 1.527, 1.08], [-2.16, 9.162, 3.239], [-4.319, 4.581, 3.239], [-6.478, 9.162, 3.239], [-4.319, 10.689, 3.239], [-2.16, 3.054, 3.239], [0.0, 4.581, 3.239], [-4.319, 6.108, 5.399], [-2.16, 7.635, 5.399], [-8.638, 6.108, 5.399], [-6.478, 7.635, 5.399], [0.0, 6.108, 5.399], [-2.16, 1.527, 5.399], [-4.321, 4.587, 7.531], [-2.15, 9.168, 7.554], [-6.468, 9.196, 7.555], [-0.031, 4.545, 7.545], [-4.298, 10.721, 7.569], [-2.194, 3.019, 7.58], [-4.352, 6.191, 9.618], [-2.136, 7.608, 9.684], [-8.581, 6.198, 9.698], [2.09, 7.527, 9.706], [-0.065, 5.99, 9.751], [-6.457, 7.756, 9.768], [-4.374, 4.69, 11.729], [-2.133, 9.145, 11.816], [-4.204, 10.772, 11.799], [-2.362, 2.998, 11.8], [-0.089, 4.4, 11.896], [-6.367, 9.256, 11.994], [-4.143, 5.949, 14.07], [-7.705, 5.31, 14.274], [-2.565, 8.142, 14.258], [-3.421, 2.376, 14.41], [-0.552, 5.024, 14.43], [2.901, 6.987, 14.269], [-6.097, 8.655, 14.63], [-0.793, 7.357, 15.681], [-4.005, 9.323, 15.821], [-6.002, 6.521, 15.846], [-2.916, 4.255, 15.766], [2.348, 4.978, 15.528], [0.287, 2.054, 15.544], [-2.697, 10.906, 17.11], [0.319, 8.814, 17.047], [-1.864, 5.801, 17.087], [-4.432, 5.331, 17.107], [3.234, 6.73, 16.72], [-2.32, 8.351, 17.081], [0.741, 6.201, 16.879], [-1.363, 3.166, 16.905], [-4.88, 7.874, 17.33], [1.076, 3.692, 16.828], [-5.196, 10.384, 17.364], [-7.347, 7.363, 17.384], [-1.182, 9.862, 18.443], [1.957, 7.655, 18.287], [-3.344, 6.828, 18.543], [-4.294, 12.053, 18.588], [-0.224, 4.629, 18.356], [-6.455, 9.009, 18.69], [-2.225, 8.339, 19.834], [0.702, 6.264, 19.552], [-5.267, 10.472, 20.028], [-4.404, 5.259, 19.826], [-1.464, 3.195, 19.545], [-7.441, 7.403, 20.023], [-4.837, 7.876, 19.939], [-1.792, 5.727, 19.73], [0.874, 3.838, 20.226], [-2.679, 10.925, 19.874], [0.362, 8.78, 19.688], [3.047, 6.877, 20.178], [-2.772, 4.096, 21.105], [-0.385, 2.414, 21.451], [-5.908, 6.316, 21.268], [-0.585, 7.198, 21.114], [1.797, 5.497, 21.453], [-3.722, 9.399, 21.272], [-1.851, 5.763, 22.313], [0.811, 3.881, 22.83], [-4.787, 7.84, 22.602], [0.293, 8.838, 22.391], [2.974, 6.929, 22.856], [-2.632, 10.892, 22.647], [-4.358, 5.229, 22.491], [-1.692, 3.336, 23.02], [-7.394, 7.376, 22.696], [-2.181, 8.305, 22.499], [0.483, 6.416, 23.014], [-5.221, 10.442, 22.706]]}}], "notes_on_the_results": {"notes": ["at electron barriers under 0.11 eV the Fermi level is inside r²SCAN's own conduction band, whose electrons may hold the barrier up", "the search could add or remove atoms at the chemical potentials given, as if from a reservoir, and the interface energy includes what that gained; had the two crystals been their only source, with pure elements left over, the same cells would give 1.73 J/m², or less if those elements reacted in turn"]}, "run_times": ["structure search with the learned potential PET-MAD, 3 runs (116 to 165 atoms): 792 to 980 s each on 16 vCPUs (AMD EPYC).", "r²SCAN relaxation in our DFT code, 2 runs (163 to 165 atoms): 268 to 315 s each on 16 vCPUs (AMD EPYC).", "r²SCAN single point in our DFT code (163 atoms): 546 s on 60 vCPUs (Intel Xeon).", "r²SCAN single point in our DFT code (165 atoms): 172 s on 60 vCPUs (AMD EPYC)."]}